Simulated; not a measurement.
{"formula": "Ba8Sb3AsI4", "space_group": "R-3m", "property": "relaxed structure and formation energy", "method": {"name": "r²SCAN+rVV10", "program": "dft"}, "notes": ["A learned potential took the relaxation's first steps, and DFT finished it. No distortion of lower symmetry was looked for, except any that an order of spins or orbitals brings, so the crystal may be unstable against one.", "The values with spin–orbit coupling rest on a further run, with no atom moved. All the others leave it out.", "The hull is built from a list of measured and predicted phases of these elements, in the same method. Most of those were relaxed by a learned potential and then loosely by DFT, which in a few left the potential's cell as it was.", "A label such as Ba1 counts that element's sites, in the structure's order.", "The formation energy is relative to bcc Ba, rhombohedral Sb, grey As and solid I₂.", "Our list of phases has no other structure of this formula, so none was compared.", "Without spin–orbit coupling, a narrow gap in r²SCAN+rVV10 of a compound of Sb, Te, Hg or Tl can be too wide as well as too narrow.", "With spin–orbit coupling a gap in r²SCAN+rVV10 is usually too narrow, so it needn't be nearer the real one than the gap without."], "caution": "Some of these results are doubtful; see the notes after them.", "values": {"formation_energy_eV_per_atom": -1.686, "energy_above_hull_meV_per_atom": 5, "cohesive_energy_eV_per_atom": 3.88, "band_gap_eV": 1.16, "density_g_per_cm3": 4.8, "volume_Å3_per_atom": 44.25, "magnetic_order": "none", "formation_energy_with_spin_orbit_eV_per_atom": -1.681, "band_gap_with_spin_orbit_eV": 1.03, "dimensions_of_bonding": 3, "is_polar": false, "nearest_neighbours_Å": {"Ba–As": 3.31, "Ba–Sb": 3.4, "Ba–I": 3.69}, "neighbours": {"Ba1": "3 Sb at 3.40 Å and 3 I at 3.69 Å", "Ba2": "1 As at 3.31 Å, 2 Sb at 3.41 Å and 3 I (2 at 3.69 and 1 at 3.78 Å) [BaAsI₃, all to one side, with angles of 84, 85, 91 and 174°]", "Sb": "6 Ba (2 at 3.40 and 4 at 3.41 Å) [octahedron, angles 82 to 98°]", "As": "6 Ba at 3.31 Å [AsBa₆ octahedron, angles 86 to 94°]", "I1": "6 Ba at 3.78 Å [IBa₆ octahedron, angles 85 to 95°]", "I2": "6 Ba at 3.69 Å [IBa₆ octahedron, angles 82 to 98°]"}, "lowest_mixture_of_other_formulas": [{"formula": "Ba2SbI", "space_group": "R-3m", "share_of_atoms": 0.75, "formation_energy_eV_per_atom": -1.67, "structure_is_from": "OQMD"}, {"formula": "Ba2AsI", "space_group": "R-3m", "share_of_atoms": 0.25, "formation_energy_eV_per_atom": -1.756, "structure_is_by_analogy": true}], "energy_above_that_mixture_meV_per_atom": 5}, "structure": {"cell": {"a": 9.982, "c": 24.613}, "sites": [["Ba", "6c", 0, 0, 0.2397], ["Ba", "18h", 0.162, 0.838, 0.5713], ["Sb", "9d", 0.5, 0, 0.5], ["As", "3b", 0, 0, 0.5], ["I", "3a", 0, 0, 0], ["I", "9e", 0.5, 0, 0]], "relaxed_in": "r²SCAN+rVV10", "before_relaxation": {"source": "a calculated one from the Alexandria database", "space_group": "R-3m", "cell": {"a": 10.059, "c": 25.286}, "sites": [["Ba", "6c", 0, 0, 0.2392], ["Ba", "18h", 0.1614, 0.8386, 0.5703], ["Sb", "9d", 0.5, 0, 0.5], ["As", "3b", 0, 0, 0.5], ["I", "3a", 0, 0, 0], ["I", "9e", 0.5, 0, 0]]}}, "notes_on_the_results": {"notes": ["Through its 3 I, Ba1 shares edges with 3 Ba, and corners with 9 Ba (Ba–I–Ba 85 to 180°). Through its 1 As and 3 I, Ba2 shares edges with 5 Ba, and corners with 10 Ba (Ba–As/I–Ba 85 to 180°). That count leaves out Sb.", "No moments survive from a start with parallel spins.", "Whether the band gap is direct is left open, since the calculated cell is nearly 4 copies of a smaller one, whose bands it folds together."], "on_the_method": {"known_error": "On compounds with a large volume per atom in our tests, it missed measured formation enthalpies by 0.06 eV per atom and volumes by 1.7% on average. Its competing phases and elements may have used any of our builds. Put on one zero, their energies agreed within 0.13 meV per atom in nine of ten, but about one magnetic run in fifty ended in another state."}}, "run_times": {"relaxation_and_ground_state": ["The learned potential PET-MAD, first guess at the structure, which DFT may not use (16 atoms): 8 s on 4 vCPUs (AMD EPYC).", "r²SCAN+rVV10 single point, 2 runs (16 atoms): 14 s (2×2×2 k-mesh) and 23 s (16 k-points, spin-polarised) on 4 vCPUs (Intel Xeon).", "r²SCAN+rVV10 relaxation, 2 runs (16 atoms): 12 s (16 k-points, 5 steps) and 16 s (4×4×4 k-mesh, 2 steps) on 16 vCPUs (Intel Xeon).", "r²SCAN+rVV10 single point with band energies (16 atoms, 16 k-points, bands at 26 k-points): 18 s on 16 vCPUs (Intel Xeon).", "r²SCAN+rVV10 single point with band energies (16 atoms, 16 k-points, bands at 3 k-points): 22 s on 4 vCPUs (Intel Xeon).", "r²SCAN+rVV10+SOC single point with band energies, 2 runs (16 atoms, 2×2×2 k-mesh): 19 s (bands at 7 k-points) and 26 s (with a search for the band edges over many further k-points) on 16 vCPUs (Intel Xeon).", "Together these used 29 vCPU-minutes."]}}